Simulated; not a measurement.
{"subject": "Diffusion of one V adatom on Ag(100)", "series": ["Adatoms on Ag(100), in which the adatom changes", "V adatoms on metals' fcc (100) faces, in which the substrate's metal changes"], "substrate": "The cell has Ag₈₀ and one adatom, in 11.53 × 11.53 Å at 90°, and is 23.7 Å high. It was cut from the fcc crystal (a = 4.077 Å in r²SCAN+rVV10), with close-packed rows along x, and its lowest 32 atoms are held. The clean slab was relaxed in each semilocal method, also from one random shake, which found nothing lower by over 0.02 eV. No other reconstruction was tried, whatever the real face does.", "method": {"r²SCAN+rVV10": "Plane-wave PAW in the DFT code, with a cutoff of 450 eV (the middle of a smooth one), 3 × 3 k-points centred on Γ, Gaussian smearing of 0.15 eV extrapolated to zero, and a dipole correction. Spin is collinear, with a free moment. Each site and saddle is converged to 0.03 eV/Å on DFT's own forces, and each saddle's DFT curvature along its path is negative or nearly zero, unless a doubt says otherwise. Forces had an SCF tolerance of 1e-6 eV an atom, which is looser than the default. Each energy had the default, and the program's search for lower electronic states.", "PBEsol": "Converged in the same way at its own lattice constant (-0.6%), with a cutoff of 420 eV. Its points began at r²SCAN+rVV10's, and it had no search of its own for other sites or paths.", "RPBE": "Converged in the same way at its own lattice constant (+3.3%), with a cutoff of 420 eV. Its points began at r²SCAN+rVV10's, and it had no search of its own for other sites or paths.", "search": "The learned potential PET-OMat-S v1.0.0, corrected to this case's 16 r²SCAN+rVV10 points, proposed the structures. From 4 unlike places it found 1 site and traced 1 path between sites, and 2 exchanges with one surface atom, of which DFT followed the lowest if it came within about 0.6 eV of the hops. Every energy here is DFT's, but which sites a saddle joins, and the stability of each point in other directions, rest on that corrected potential.", "left_out": "The energies have no zero-point or thermal part, and no spin–orbit coupling. The cell is neutral, and the surface has no defects but those named."}, "known_errors": ["Against 87 measured barriers on flat faces, mostly of metals, r²SCAN+rVV10's median error is 26% (0.08 eV), more often too high than too low, which misses our mark of 20%. Between cases that share an adatom or a substrate and differ by over 0.1 eV, it has the right order in 169 of 186 pairs, with a mean error of 47% of the mean difference. The measurements have errors too, and those of different laboratories sometimes differ severalfold. On the 67 that all three have, the median errors are 25% in r²SCAN+rVV10, 26% in PBEsol and 19% in RPBE.", "Against 26 measured adsorption energies of metal atoms, nearly all on metals, r²SCAN+rVV10's median error is 26% (0.53 eV; always guessing the measured median gives 15%), and it binds too strongly in 21. That misses our mark of 10%.", "A harder search from other starts, begun on another potential, was made for 24 random cases of this sort. It changed none of 31 barriers by over 0.03 eV, and 2 more had a value in only one of the searches. Rearranged structures are only met by chance, and it met one over 0.1 eV below the usual search's lowest in 1 of those cases. In one its lowest site was 1.6 eV (20%) higher.", "In 15 random cases on flat metals, two more layers with a finer k-mesh and more vacuum changed barriers by a mean of 0.01 eV (2% of their mean size) and at most 0.03 eV, and adsorption energies by a mean of 0.04 eV (1% or less of their mean size) and at most 0.14 eV. In 1 case the larger cell gave no barrier. In one more the two cells' lowest sites were unlike structures, 2.8 eV apart.", "In 11 random cases on flat metals, a wider cell changed barriers by a mean of 0.01 eV (3% of their mean size) and at most 0.07 eV, and adsorption energies by a mean of 0.04 eV (1% of their mean size) and at most 0.11 eV. In one more the two cells' lowest sites were unlike structures, 1.1 eV apart."], "meanings": "An adsorption energy is from the clean slab and the free atom, and is negative where the atom binds. A barrier for hopping is the highest saddle on the lowest route that was found from the adatom's lowest site to a copy of it, less that site's energy. A structure counts as rearranged, and not as a site, if an atom of the slab has left its place, or if the adatom lies over 2 Å below where it would touch the slab from above (by covalent radii). In an exchange the adatom takes a surface atom's place, and that atom becomes the adatom. Its barrier also counts from the lowest site.", "energies_eV": {"barrier for hopping, in the easiest direction": {"r²SCAN+rVV10": 0.516, "PBEsol": 0.657, "RPBE": 0.559}, "barrier for exchange with a surface atom": {"r²SCAN+rVV10": 0.586, "PBEsol": 0.606, "RPBE": 0.378}, "adsorption energy": {"r²SCAN+rVV10": -2.508, "PBEsol": -2.989, "RPBE": -2.175}}, "agreement_between_methods": ["The barrier for hopping spans 0.141 eV among these 3 methods, or 24% of their mean size.", "The adsorption energy spans 0.814 eV among these 3 methods, or 32% of their mean size.", "Of the easiest hop and exchange, the easiest hop is lower in r²SCAN+rVV10, while exchange is lower in PBEsol and RPBE.", "They agree on the sign of each energy that more than one of them gives."], "rates_per_second": {"about": "At 25, 100, 250 and 400 °C, for crossing one copy of that saddle from the site that its barrier counts from, by transition-state theory with no tunnelling or recrossing. Every method takes r²SCAN+rVV10's prefactors, which treat the adatom alone, on a held slab, as a quantum harmonic oscillator. The prefactors haven't been checked against measurements, and an error of 0.1 eV in a barrier changes a rate 49-fold at 25 °C and 5.6-fold at 400 °C.", "hopping, in the easiest direction": {"prefactor": "3.8e12, 3.8e12, 3.8e12, 3.8e12 (from vibrations of 3.6, 3.6 and 4.4 THz at the site, and 3.2 and 4.7 THz across the saddle)", "r²SCAN+rVV10": "7.3e3, 4.1e5, 4.1e7, 5.2e8", "PBEsol": "3.0e1, 5.1e3, 1.8e6, 4.6e7", "RPBE": "1.4e3, 1.1e5, 1.6e7, 2.5e8", "fastest_over_slowest": "2.4e2, 80, 23, 11"}, "exchange with a surface atom": {"prefactor": "3.8e12, 3.8e12, 3.8e12, 3.8e12 (assumed to be that for hopping in the easiest direction, so these rates may be tenfold off or more)", "r²SCAN+rVV10": "4.8e2, 4.6e4, 8.6e6, 1.6e8", "PBEsol": "2.2e2, 2.5e4, 5.5e6, 1.1e8", "RPBE": "1.6e6, 3.0e7, 8.7e8, 5.6e9", "fastest_over_slowest": "7.1e3, 1.2e3, 1.6e2, 51"}}, "routes_in_r²SCAN+rVV10": {"barrier for hopping, in the easiest direction": "Routes of this height span the whole plane. On the corrected potential one of them has 1 move, of 2.9 Å, and advances by (2.9, 0.0) Å.", "barrier for exchange with a surface atom": "On the corrected potential the Ag atom that is pushed out ends 4.1 Å from where the adatom was."}, "sites_and_saddles_in_r²SCAN+rVV10": {"lowest site": {"place": "a fourfold hollow", "nearest_neighbours_A": "3 Ag at 2.72, 1 Ag at 2.73", "height_over_the_clean_slab's_outermost_atom_A": 1.75, "most_displaced_atom_of_the_slab": "Ag, by 0.06 Å", "adatom's_Bader_charge_e": 0.71, "adatom's_Hirshfeld_moment_muB": 3.43, "cell's_moment_muB": 3.74, "change_in_the_work_function_eV": -0.41, "atoms_around_the_adatom_A": "V 0.00 0.00 0.00; Ag 1.48 1.48 -1.74; Ag -1.48 1.48 -1.74; Ag 1.48 -1.48 -1.74; Ag -1.49 -1.48 -1.74; Ag -0.01 0.00 -3.75"}, "saddle of the hop": {"energy_over_the_lowest_site_eV": 0.516, "place": "a bridge", "nearest_neighbours_A": "2 Ag at 2.64", "height_over_the_clean_slab's_outermost_atom_A": 2.06, "most_displaced_atom_of_the_slab": "Ag, by 0.12 Å", "adatom's_Bader_charge_e": 0.58, "adatom's_Hirshfeld_moment_muB": 3.72, "cell's_moment_muB": 4.13, "change_in_the_work_function_eV": -0.47, "adatom's_rough_share_of_the_motion_along_the_path": 0.95, "atoms_around_the_adatom_A": "V 0.00 0.00 0.00; Ag -1.52 -0.02 -2.15; Ag 1.53 -0.02 -2.15; Ag -1.43 2.82 -2.02; Ag 1.43 2.82 -2.02; Ag -1.43 -2.85 -2.02; Ag 1.44 -2.86 -2.02"}, "saddle of the exchange": {"energy_over_the_lowest_site_eV": 0.586, "nearest_neighbours_A": "2 Ag at 2.62, 1 Ag at 2.63, 1 Ag at 2.86, 1 Ag at 3.12", "height_over_the_clean_slab's_outermost_atom_A": 1.2, "most_displaced_atom_of_the_slab": "Ag, by 1.45 Å, with its neighbours 2 Ag at 2.62, 1 V at 2.63, 1 Ag at 2.91, 1 Ag at 2.94 Å", "adatom's_Bader_charge_e": 0.77, "adatom's_Hirshfeld_moment_muB": 3.3, "cell's_moment_muB": 3.75, "change_in_the_work_function_eV": -0.16, "adatom's_rough_share_of_the_motion_along_the_path": 0.3, "atoms_around_the_adatom_A": "V 0.00 0.00 0.00; Ag -1.13 2.01 -1.25; Ag 2.01 -1.14 -1.25; Ag -1.84 -1.84 -0.34; Ag 1.85 1.84 -1.17; Ag 0.36 0.36 -3.08; Ag -2.47 0.42 -3.15; Ag 0.42 -2.48 -3.16"}, "end of the exchange": {"nearest_neighbours_A": "1 Ag at 2.73, 3 Ag at 2.85, 3 Ag at 2.88, 2 Ag at 2.93", "height_over_the_clean_slab's_outermost_atom_A": 0.0, "most_displaced_atom_of_the_slab": "Ag, by 2.72 Å, with its neighbours 1 V at 2.73, 2 Ag at 2.75, 1 Ag at 2.76 Å", "place": "in the place of the atom that it pushed out", "adatom's_Bader_charge_e": 0.9, "adatom's_Hirshfeld_moment_muB": 3.03, "cell's_moment_muB": 3.53, "change_in_the_work_function_eV": -0.11, "atoms_around_the_adatom_A": "V 0.00 0.00 0.00; Ag -1.44 -1.44 1.82; Ag 1.43 1.43 -2.01; Ag 1.42 -1.45 -2.01; Ag -1.45 1.42 -2.01; Ag -0.01 2.87 -0.02; Ag 2.88 -0.01 -0.02; Ag -1.46 -1.46 -2.02; Ag -2.93 0.02 0.03; Ag 0.02 -2.93 0.03; Ag 2.86 2.86 0.00; Ag -0.01 -0.01 -4.04; Ag 2.87 -2.88 0.00; Ag -2.88 2.87 0.00; Ag -2.92 -2.92 0.01"}}, "clean_surface": {"work_function_eV": {"r²SCAN+rVV10": 4.29, "PBEsol": 4.39, "RPBE": 4.06}, "top_layer's_d_band_centre_from_the_Fermi_level_eV": {"r²SCAN+rVV10": {"Ag": -4.38}}}, "free_atom": {"moment_muB": {"r²SCAN+rVV10": 5.0, "PBEsol": 5.0, "RPBE": 5.0}, "has_fractional_occupations_in": ["PBEsol"], "note": "Each is that method's lowest state, while the real atom has 3 unpaired electrons (by ASE's table)."}, "run_times": ["r²SCAN+rVV10 relaxation of a bulk metal in the DFT code (1 atoms): 8 s on 8 vCPUs (AMD EPYC).", "r²SCAN+rVV10 relaxation of a clean slab (80 atoms): 456 s on 16 vCPUs (AMD EPYC).", "search for sites and paths on the learned potential PET-OMat-S v1.0.0 (81 atoms): 66 s on 8 vCPUs (Intel Xeon).", "r²SCAN+rVV10 single points that steer the search in the DFT code, 4 runs (81 atoms): 31 to 43 s each on one H100.", "search for sites and paths on the learned potential PET-OMat-S v1.0.0, corrected to the DFT points so far, 2 runs (81 atoms): 177 to 265 s each on 8 vCPUs (AMD EPYC).", "r²SCAN+rVV10 points that settle a minimum, and its search for lower states, in the DFT code, 2 runs (81 atoms): 53 to 119 s each on one H100.", "r²SCAN+rVV10 points that settle a saddle, and its search for lower states, in the DFT code, 2 runs (81 atoms): 98 to 116 s each on one H100.", "r²SCAN+rVV10 single point of a clean slab, with the search for lower states, in the DFT code (80 atoms): 440 s on 16 vCPUs (AMD EPYC).", "r²SCAN+rVV10 states of a free atom in the DFT code (1 atoms): 68 s on 8 vCPUs (AMD EPYC).", "r²SCAN+rVV10 single points for the adatom's vibrations in the DFT code, 2 runs (81 atoms): 59 to 103 s each on one H100.", "PBEsol relaxation of a bulk metal in the DFT code (1 atoms): 8 s on 8 vCPUs (AMD EPYC).", "PBEsol relaxation of a clean slab, 2 runs (80 atoms): 26 to 237 s each on 16 vCPUs (AMD EPYC).", "PBEsol single point of a clean slab, with the search for lower states, in the DFT code (80 atoms): 247 s on 16 vCPUs (AMD EPYC).", "PBEsol states of a free atom in the DFT code (1 atoms): 22 s on 8 vCPUs (AMD EPYC).", "PBEsol points that settle a minimum, and its search for lower states, in the DFT code (81 atoms): 41 s on one H100.", "PBEsol points that settle a saddle, and its search for lower states, in the DFT code, 2 runs (81 atoms): 38 to 63 s each on one H100.", "RPBE relaxation of a bulk metal in the DFT code (1 atoms): 8 s on 8 vCPUs (AMD EPYC).", "RPBE relaxation of a clean slab, 2 runs (80 atoms): 24 to 261 s each on 16 vCPUs (AMD EPYC).", "RPBE single point of a clean slab, with the search for lower states, in the DFT code (80 atoms): 280 s on 16 vCPUs (AMD EPYC).", "RPBE states of a free atom in the DFT code (1 atoms): 31 s on 8 vCPUs (AMD EPYC).", "RPBE points that settle a minimum, and its search for lower states, in the DFT code (81 atoms): 40 s on one H100.", "RPBE points that settle a saddle, and its search for lower states, in the DFT code, 2 runs (81 atoms): 47 to 92 s each on one H100."]}